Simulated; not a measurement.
{"formula": "TaMnCoRu", "space_group": "F-43m", "property": "plasma frequency and Fermi velocity", "method": {"name": "r²SCAN", "program": "The DFT code and BoltzTraP2 26.3.1", "known_error": "In our tests on 28 metals, its plasma frequencies missed the measured ones by 13% in the median and were mostly too high, most of all in the magnets Fe and FeSn, at 1.7 and 2.6 times the measured."}, "notes": ["BoltzTraP2 interpolated the bands from 286 irreducible k-points. The sums over the Fermi surface are at 300 K, without spin–orbit coupling. The plasma frequency is Drude's, unscreened. All electrons are taken to have one mean free path λ, which isn't calculated. Correlations that make electrons heavier are left out.", "These are the figures of the magnetic order that is given, and can change much with that order.", "The remaining notes are on the crystal's structure and ground state.", "r²SCAN puts the magnetic metals Cr, Fe and Co too low in energy beside many of their compounds, so one that has been made can seem unstable, most of all where that element is among its competing phases.", "r²SCAN can give a metal moments that are too large, or that the real one lacks, and can choose the wrong order."], "structure": {"cell": {"a": 6.082}, "sites": [["Ta", "4a", 0, 0, 0], ["Mn", "4b", 0.5, 0.5, 0.5], ["Co", "4c", 0.25, 0.25, 0.25], ["Ru", "4d", 0.75, 0.75, 0.75]], "relaxed_in": "r²SCAN", "starting_structure": "a calculated one from the Alexandria database"}, "values": {"plasma_frequency_eV": 2.68, "rms_fermi_velocity_1e5_m_per_s": 3.85, "resistivity_times_mean_free_path_1e-16_ohm_m2": 29.6, "spin_polarisation_of_current_percent": 48}, "ground_state": {"method": "r²SCAN", "program": "dft", "energy_above_hull_meV_per_atom": 28, "magnetic_order": "ferromagnetic"}, "notes_on_the_results": {"notes": ["The mean plasma frequency is 2.30 eV for the majority spin and 1.37 eV for the minority spin, which add in squares. In these sums the two spins have 0.18 and 0.08 states per eV and atom, with root-mean-square velocities of 3.93 and 3.63 × 10⁵ m/s. With one relaxation time, the current's spin polarisation is 48%, in favour of the majority spin."]}, "run_times": {"this_property": ["r²SCAN single point with band energies, 5 runs (4 atoms, 16×16×16 k-mesh, spin-polarised): from 17 s (bands at 56 k-points) to 46 s (bands at 320 k-points) on 4 vCPUs, summing to 2.3 min.", "BoltzTraP2, band interpolation and Boltzmann transport, 3 runs (4 atoms, 6 bands): from 11 s (56 irreducible k-points) to 15 s (286 irreducible k-points) on 4 vCPUs (AMD EPYC), summing to 38 s.", "Together these used 12 vCPU-minutes."]}}